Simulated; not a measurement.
{"formula": "AgMgF3", "space_group": "Pm-3m", "property": "phonon spectrum", "method": {"name": "harmonic phonons by finite displacements in r²SCAN", "program": "Our DFT code for the forces and phonopy 4.13 for the interpolation, with our own scripts for the force constants and sums", "known_error": "In our tests of r²SCAN, 11 of 136 crystals with a measured structure had an imaginary mode, and in 7 crystals whose lowest mode was at 20i to 73i cm⁻¹, VASP's lay within 9 cm⁻¹ of it."}, "notes": ["The force constants are from frozen waves at 6 distinct wavevectors, on a superlattice that is at least 13 Å across.", "The LO–TO splitting is from Born charges and ε∞ found by perturbation theory in our DFT code with r²SCAN.", "The optical frequencies at Γ are without the shift of the longitudinal modes.", "The zone's boundary is listed only where a wave doubles the cell.", "The dispersion's lines are in the reciprocal axes of the conventional cell, and run from Γ up to the wave that doubles the primitive cell. A point with * is interpolated, which is least sure for the lowest branches, and can make a real mode imaginary. At ζ = 0 the longitudinal modes have their shift for that direction.", "A negative frequency is an imaginary one.", "The remaining notes are on the crystal's structure and ground state.", "r²SCAN puts Cu's and Ag's filled d levels too high, so such a compound's gap is typically 1 to 2 eV too narrow, and can close."], "caution": "Some of these results are doubtful; see the notes after them.", "structure": {"cell": {"a": 3.911}, "sites": [["Ag", "1a", 0, 0, 0], ["Mg", "1b", 0.5, 0.5, 0.5], ["F", "3c", 0, 0.5, 0.5]], "relaxed_in": "r²SCAN", "starting_structure": "a calculated one from the Alexandria database"}, "values": {"has_imaginary_modes": true, "most_imaginary_frequency_cm-1": -114, "most_imaginary_at": "R", "highest_frequency_cm-1": 603, "optical_frequencies_at_gamma_cm-1": [74, 74, 74, 137, 137, 137, 267, 267, 267, 542, 542, 542], "highest_longitudinal_frequency_at_gamma_cm-1": 603, "frequencies_at_zone_boundary_cm-1": {"R": [-114, -114, -114, 59, 59, 59, 269, 269, 269, 410, 410, 411, 411, 411, 545], "M": [-111, 52, 59, 59, 162, 162, 181, 181, 209, 293, 410, 422, 422, 518, 538], "X": [52, 52, 87, 87, 94, 142, 172, 172, 238, 241, 241, 467, 483, 540, 540]}, "dispersion_cm-1": {"(ζ, 0, 0)": {"ζ = 0": [0, 0, 0, 74, 74, 127, 137, 137, 137, 267, 267, 344, 542, 542, 603], "ζ = 1/8*": [26, 26, 52, 77, 77, 138, 140, 140, 149, 265, 265, 350, 542, 542, 595], "ζ = 1/4*": [43, 43, 78, 83, 83, 139, 149, 149, 195, 257, 257, 372, 541, 541, 570], "ζ = 3/8*": [50, 50, 86, 86, 90, 141, 164, 164, 228, 247, 247, 417, 529, 540, 540], "ζ = 1/2": [52, 52, 87, 87, 94, 142, 172, 172, 238, 241, 241, 467, 483, 540, 540]}, "(ζ, ζ, 0)": {"ζ = 0": [0, 0, 0, 74, 74, 127, 137, 137, 137, 267, 267, 344, 542, 542, 603], "ζ = 1/8*": [36, 39, 63, 81, 91, 130, 141, 142, 160, 262, 280, 349, 530, 541, 596], "ζ = 1/4": [50, 52, 70, 74, 109, 145, 150, 161, 229, 246, 320, 364, 499, 540, 573], "ζ = 3/8*": [-81, 52, 58, 66, 143, 159, 171, 176, 224, 279, 371, 397, 458, 539, 540], "ζ = 1/2": [-111, 52, 59, 59, 162, 162, 181, 181, 209, 293, 410, 422, 422, 518, 538]}, "(ζ, ζ, ζ)": {"ζ = 0": [0, 0, 0, 74, 74, 127, 137, 137, 137, 267, 267, 344, 542, 542, 603], "ζ = 1/8*": [42, 42, 69, 90, 90, 120, 155, 155, 159, 278, 278, 347, 530, 530, 597], "ζ = 1/4*": [53, 53, 57, 69, 70, 70, 210, 210, 233, 312, 312, 355, 499, 499, 580], "ζ = 3/8*": [-91, -81, -81, 58, 58, 60, 254, 254, 267, 360, 360, 385, 457, 457, 558], "ζ = 1/2": [-114, -114, -114, 59, 59, 59, 269, 269, 269, 410, 410, 411, 411, 411, 545]}}, "density_of_states": {"bin_width_cm-1": 40, "percent_of_modes": [1, 21, 9, 7, 6, 6, 10, 4, 3, 4, 4, 4, 4, 8, 3, 0], "percent_imaginary": 4.6}, "mean_frequency_cm-1": null, "zero_point_energy_meV_per_atom": null, "vibrational_entropy_J_per_K_mol_atoms": null, "isochoric_heat_capacity_J_per_K_mol_atoms": null}, "ground_state": {"method": "r²SCAN", "program": "our DFT code", "energy_above_hull_meV_per_atom": 15, "magnetic_order": "none"}, "notes_on_the_results": {"notes": ["There are imaginary modes at 3 of the 6 wavevectors that were calculated. The lowest calculated mode is 114i cm⁻¹ at R. It has 100% of its kinetic energy on F. F moves furthest. So the crystal would distort at 0 K, unless zero-point motion prevents it. Heat can make such a structure stable, which harmonic phonons can't show.", "The sums over the modes don't count as values, since they need every mode to be real. With every imaginary mode, which is 4.6% of all, taken as a real one of the same size, the sums over the zone give a mean frequency of 242 cm⁻¹, a zero-point energy of 45.0 meV per atom, and at 298 K an entropy of 30.9 and a heat capacity of 21.5 J/(K·mol of atoms).", "The remaining notes are on the crystal's structure and ground state.", "The crystal lies 15 meV per atom above another structure of this formula, one from the Materials Project in space group R-3c."]}, "run_times": {"this_property": ["Our DFT code, r²SCAN single point, 16 runs: from 8 s (5 atoms, 256 k-points) to 69 s (20 atoms, 64 k-points) on 4 vCPUs (Intel Xeon), summing to 9.5 min.", "Our DFT code, r²SCAN DFPT permittivity and Born charges with their ground state (5 atoms, 128 k-points, further k-points of its own for the field's response): 11 s on 4 vCPUs (Intel Xeon).", "phonopy, phonon spectrum and thermal properties from given force constants (5 atoms): 2 s on 4 vCPUs (Intel Xeon).", "phonopy, phonon density of states from given force constants (5 atoms): 3 s on 4 vCPUs (AMD EPYC).", "phonopy, phonon dispersion from given force constants (5 atoms): 2 s on 4 vCPUs (AMD EPYC).", "Together these used 39 vCPU-minutes."]}}